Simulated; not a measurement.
{"formula": "SrMgIn4", "space_group": "Immm", "property": "plasma frequency and Fermi velocity", "method": {"name": "r²SCAN", "program": "The DFT code and BoltzTraP2 26.3.1", "known_error": "In our tests on 28 metals, its plasma frequencies missed the measured ones by 13% in the median and were mostly too high, most of all in the magnets Fe and FeSn, at 1.7 and 2.6 times the measured."}, "notes": ["BoltzTraP2 interpolated the bands from 200 irreducible k-points. The sums over the Fermi surface are at 300 K, without spin–orbit coupling. The plasma frequency is Drude's, unscreened. All electrons are taken to have one mean free path λ, which isn't calculated. Correlations that make electrons heavier are left out."], "structure": {"cell": {"a": 4.678, "b": 7.8, "c": 9.102}, "sites": [["Sr", "2a", 0, 0, 0], ["Mg", "2d", 0.5, 0, 0.5], ["In", "8l", 0, 0.1949, 0.3383]], "relaxed_in": "r²SCAN", "starting_structure": "a calculated one from the Alexandria database"}, "values": {"plasma_frequency_eV": 4.7, "rms_fermi_velocity_1e5_m_per_s": 8.02, "resistivity_times_mean_free_path_1e-16_ohm_m2": 18.8, "lowest_plasma_frequency_eV": 4.05, "highest_plasma_frequency_eV": 5.06, "resistivity_times_mean_free_path_along_best_axis_1e-16_ohm_m2": 16.5, "resistivity_times_mean_free_path_along_worst_axis_1e-16_ohm_m2": 25.0}, "ground_state": {"method": "r²SCAN", "program": "dft", "energy_above_hull_meV_per_atom": 35, "magnetic_order": "none"}, "notes_on_the_results": {"notes": ["The plasma frequency is 5.06 eV along a, 4.93 along c and 4.05 along b, with a root mean square of 4.70. On their own k-mesh, these sums have 0.36 states per eV and atom at the Fermi level.", "The resistivity times λ is 16.5 × 10⁻¹⁶ Ω m² along a, 17.0 along c and 25.0 along b, with a harmonic mean of 18.8."]}, "run_times": {"this_property": ["r²SCAN single point with band energies (6 atoms, 288 k-points, bands at 89 k-points): 15 s on 4 vCPUs (AMD EPYC).", "r²SCAN single point with band energies, 2 runs (6 atoms, 288 k-points): 9 s (bands at 200 k-points) and 12 s (bands at 320 k-points) on 16 vCPUs (AMD EPYC).", "BoltzTraP2, band interpolation and Boltzmann transport, 2 runs (6 atoms, 4 bands): 9 s (89 irreducible k-points) and 15 s (200 irreducible k-points) on 4 vCPUs (AMD EPYC).", "Together these used 8.2 vCPU-minutes."]}}